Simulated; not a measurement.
{"material": "amorphous C₄₀Si₃₁H₂₉ at 1.736 g/cm³", "nominal_atomic_percent": {"C": 40.0, "H": 29.0, "Si": 31.0}, "how_its_cells_were_made": "Learned potentials (NEPs) cooled 6 melts of about 124 atoms (starting temperature 3400 to 4000 K) at 7.4 to 35 K/ps, at the stated density. Of several coolings of each, the amorphous one of lowest energy was annealed by the learned potential PET-MAD. The amorphous ones were 6 from the NEP fitted to PBEsol. VASP, in r²SCAN+rVV10 without spin, then relaxed each glass's atoms at 0 K. Springs hindered gas molecules from forming while it was hot. The density is an input. So fast a quench leaves far more dangling bonds than a real film has, and the composition may really crystallise or unmix.", "cell": "Number 1 of 6. One cell's values scatter about the glass's.", "atoms_in_the_cell": {"C": 50, "H": 36, "Si": 39}, "structure": {"method": "A learned potential's quench, last relaxed in r²SCAN+rVV10 by our DFT code.", "cubic_cell_side_angstrom": 11.833, "positions_angstrom": {"C": [[3.44, 1.92, 11.11], [8.47, 1.01, 8.33], [5.57, 0.69, 6.15], [3.63, 4.52, 0.29], [2.26, 5.26, 4.96], [5.64, 5.53, 10.35], [11.56, 9.67, 10.87], [7.73, 0.51, 3.5], [4.78, 11.21, 5.83], [5.57, 3.96, 10.08], [10.37, 0.61, 11.13], [1.02, 3.67, 11.65], [11.09, 9.41, 9.57], [10.67, 5.71, 8.5], [11.67, 5.36, 9.36], [1.59, 0.06, 9.68], [3.66, 2.07, 8.12], [3.02, 4.86, 9.35], [7.74, 2.69, 5.56], [7.62, 4.65, 8.06], [1.22, 7.45, 0.7], [0.87, 0.05, 4.05], [8.75, 3.16, 4.43], [10.95, 10.21, 1.67], [9.84, 3.6, 11.49], [2.33, 10.1, 7.18], [3.7, 11.13, 4.66], [9.97, 0.74, 5.37], [1.18, 3.85, 7.31], [4.63, 11.5, 8.97], [1.96, 3.24, 2.63], [0.71, 2.19, 0.17], [7.11, 1.67, 8.79], [2.31, 8.99, 10.02], [2.64, 1.82, 2.43], [10.04, 3.23, 7.1], [1.32, 7.0, 7.39], [5.09, 3.92, 6.77], [11.78, 2.97, 4.79], [11.71, 9.83, 8.35], [8.97, 3.37, 10.17], [10.82, 1.49, 2.36], [1.34, 6.3, 1.72], [10.05, 7.43, 0.72], [2.97, 2.29, 5.24], [11.39, 2.44, 9.47], [0.71, 1.09, 7.0], [11.08, 5.54, 5.49], [3.61, 8.06, 5.39], [1.69, 11.33, 0.83]], "H": [[10.09, 6.75, 11.69], [4.54, 4.66, 6.18], [3.95, 7.8, 4.38], [9.79, 11.49, 5.45], [5.62, 2.11, 3.89], [11.11, 9.58, 7.47], [11.17, 6.08, 4.54], [7.03, 5.3, 5.45], [1.96, 6.62, 2.57], [4.21, 10.74, 3.77], [5.95, 6.09, 9.47], [7.25, 0.59, 2.52], [4.49, 8.09, 6.03], [1.43, 9.23, 4.59], [0.83, 10.92, 4.56], [3.36, 9.24, 9.82], [2.36, 10.73, 1.46], [10.17, 8.82, 9.46], [10.5, 7.92, 6.74], [8.28, 3.81, 3.69], [5.87, 2.63, 0.75], [11.16, 4.18, 2.43], [6.33, 5.76, 11.17], [5.56, 10.49, 5.54], [7.89, 11.28, 3.71], [4.86, 9.15, 7.76], [8.89, 10.12, 11.58], [0.37, 6.08, 2.17], [8.44, 11.75, 8.35], [9.45, 4.35, 0.34], [7.31, 5.66, 8.32], [4.38, 4.08, 3.6], [10.09, 6.81, 1.62], [9.09, 7.95, 0.71], [10.15, 9.96, 2.37], [5.19, 10.9, 9.7]], "Si": [[2.64, 0.84, 4.02], [9.36, 4.37, 8.44], [2.39, 7.59, 11.24], [3.85, 5.81, 10.82], [4.82, 3.13, 11.66], [11.52, 8.59, 0.67], [0.3, 1.18, 10.48], [2.64, 9.69, 5.35], [4.47, 2.22, 6.27], [2.02, 4.53, 1.24], [1.44, 10.49, 10.92], [11.78, 1.14, 5.28], [2.15, 2.32, 6.92], [1.08, 11.35, 7.97], [2.27, 1.29, 0.76], [0.19, 11.69, 2.26], [8.98, 1.76, 6.67], [5.7, 0.92, 8.06], [9.37, 1.44, 3.71], [11.23, 6.65, 6.96], [10.23, 3.87, 5.37], [1.5, 5.32, 8.43], [3.32, 0.89, 9.57], [7.21, 3.35, 9.46], [2.61, 3.62, 10.77], [10.22, 10.75, 11.8], [11.66, 2.65, 7.74], [6.91, 4.17, 6.43], [6.63, 1.43, 4.76], [2.99, 3.83, 4.07], [0.8, 4.42, 5.6], [9.65, 1.67, 9.71], [1.56, 8.74, 8.24], [2.44, 6.71, 5.88], [4.37, 3.79, 8.56], [0.09, 3.0, 2.96], [10.66, 2.01, 0.58], [4.14, 10.44, 7.51], [11.43, 3.99, 10.58]]}}, "density": {"method": "It's an input.", "g_per_cm3": 1.74}, "pressure": {"method": "The static pressure at that density, in r²SCAN+rVV10 by our DFT code.", "known_error": "It was within 1.5 GPa of VASP's in 19 films. It depends on the quench, and isn't a prediction of a deposited film's stress.", "gpa": -1.1}, "thermal_conductivity": {"method": "Calculated by the harmonic theory of Allen and Feldman, in r²SCAN+rVV10 without spin, by our plane-wave PAW DFT code. That relaxed the cell's atoms again at its volume, to 0.003 eV/Å, and found its force constants by perturbation theory, at 500 eV and the k-point (¼, ¼, ¼). They were interpolated to 4×4×4 wavevectors. The long-ranged forces of the Born charges are left out in this cell, where the filled and empty levels at that k-point, which may be a defect's, lie within 0.5 eV, and the levels there are smeared by 0.05 eV. A mode's diffusivity sums its couplings to the others by the heat flux, and we gave that sum's delta function a Gaussian's standard deviation of 1.8 meV, which is four spacings of the lower half of the modes. The modes have Bose–Einstein statistics, and the structure is frozen at every temperature. Anharmonicity, the long free paths of sound waves, any electrons' heat and a film's interfaces are left out.", "known_error": "It failed its check, and can read far too low. For 17 films of silicon nitride, silicon and carbon at room temperature, it gave a median 0.7 of the measured value, and 0.4 to 1.0 for eight in ten. It told them apart no better than one constant does. Hydrogenated silicon came out at a third of the measured value, and a bulk diamond-like carbon at under a tenth. Three carbon films read 0.8 to 1.5 at room temperature, and 0.4 to 0.9 at 100 K.", "at_300_k_w_per_m_k": 0.536, "along_x_y_and_z_at_300_k_w_per_m_k": [0.537, 0.513, 0.556], "by_temperature_w_per_m_k": {"100 K": 0.226, "150 K": 0.343, "200 K": 0.428, "250 K": 0.49, "300 K": 0.536, "400 K": 0.594, "500 K": 0.629, "600 K": 0.65}}, "notes_on_the_results": {"remarks": ["The cells that count have small voids, as 3% of their volume lies over 2.5 Å from any atom."]}, "run_times": ["r²SCAN+rVV10 relaxation, perturbation theory and Allen–Feldman sums in our DFT code (125 atoms): 1,419 s on 16 vCPUs (AMD EPYC)."]}